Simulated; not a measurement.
{"formula": "Sc3Pt2", "space_group": "R-3", "property": "relaxed structure and formation energy", "method": {"name": "r²SCAN", "program": "dft", "known_error": "On alloys and other crystals with few anions or none in our tests, it missed measured formation enthalpies by 0.05 eV per atom and volumes by 1.5% on average. Its competing phases and elements may have used any of our builds. Put on one zero, their energies agreed within 0.13 meV per atom in nine of ten, but about one magnetic run in fifty ended in another state."}, "notes": ["A learned potential took the relaxation's first steps, and DFT finished it. No distortion of lower symmetry was looked for, except any that an order of spins or orbitals brings, so the crystal may be unstable against one.", "The values with spin–orbit coupling rest on a further run, with no atom moved. All the others leave it out.", "The hull is built from a list of measured and predicted phases of these elements, in the same method. Most of those were relaxed by a learned potential and then loosely by DFT, which in a few left the potential's cell as it was.", "In our tests the cohesive energies of 22 transition metals missed by 0.4 eV per atom on average, and a compound carries its elements' errors in proportion.", "The states at the Fermi level are averaged over about 0.1 eV.", "A label such as Sc1 counts that element's sites, in the structure's order.", "The formation energy is relative to hcp Sc (ferromagnetic in r²SCAN, unlike the real metal; the moments lower that metal by about 40 meV per Sc atom) and fcc Pt."], "values": {"formation_energy_eV_per_atom": -1.115, "energy_above_hull_meV_per_atom": 42, "cohesive_energy_eV_per_atom": 5.8, "band_gap_eV": 0.0, "states_at_fermi_level_per_eV_per_atom": 1.04, "unenhanced_sommerfeld_coefficient_mJ_per_K2_per_mol_of_atoms": 2.45, "density_g_per_cm3": 8.64, "volume_Å3_per_atom": 20.19, "magnetic_order": "none", "formation_energy_with_spin_orbit_eV_per_atom": -1.112, "band_gap_with_spin_orbit_eV": 0.0, "states_at_fermi_level_with_spin_orbit_per_eV_per_atom": 0.9, "dimensions_of_bonding": 3, "is_polar": false, "nearest_neighbours_Å": {"Sc–Pt": 2.69}, "neighbours": {"Sc1": "6 Pt at 2.89 Å and 8 Sc (2 at 3.10 and 6 at 3.26 Å)", "Sc2": "6 Pt (3 at 2.71 and 3 at 2.92 Å) and 4 Sc (1 at 3.10 and 3 at 3.27 Å)", "Sc3": "5 Pt at 2.69 to 2.98 Å and 8 Sc at 3.26 to 3.64 Å", "Pt": "8 Sc at 2.69 to 2.98 Å and 1 Pt at 2.92 Å"}, "lowest_mixture_of_other_formulas": [{"formula": "Sc2Pt", "space_group": "Pnma", "share_of_atoms": 0.6, "formation_energy_eV_per_atom": -1.047, "structure_is_from": "the Materials Project"}, {"formula": "ScPt", "space_group": "Cmcm", "share_of_atoms": 0.4, "formation_energy_eV_per_atom": -1.32, "structure_is_from": "OQMD"}], "energy_above_that_mixture_meV_per_atom": 41}, "structure": {"cell": {"a": 8.175, "c": 15.697}, "sites": [["Sc", "3a", 0, 0, 0], ["Sc", "6c", 0, 0, 0.1978], ["Sc", "18f", 0.0049, 0.2596, 0.5946], ["Pt", "18f", 0.0139, 0.6248, 0.5696]], "relaxed_in": "r²SCAN", "before_relaxation": {"source": "a guess, made by putting other elements into a known structure and scaling its cell", "space_group": "R-3", "cell": {"a": 8.174, "c": 15.326}, "sites": [["Sc", "3a", 0, 0, 0], ["Sc", "6c", 0, 0, 0.2076], ["Sc", "18f", 0.0107, 0.2487, 0.5928], ["Pt", "18f", 0.0213, 0.6099, 0.5656]]}}, "notes_on_the_results": {"notes": ["The crystal lies 42 meV per atom above another structure of this formula, one from OQMD in space group P-3m1. That structure has a formation energy of −1.157 eV per atom and 20.3 Å³ per atom, and is listed with 5 atoms in its primitive cell. On its own mesh of k-points, that structure's gap is zero in r²SCAN.", "The ScPt in the mixture lies 15 meV per atom below a measured form, which is in space group Pm-3m (COD 1523662).", "No lower state came from starting with parallel or opposed spins."]}, "run_times": {"relaxation_and_ground_state": ["The learned potential PET-MAD, first guess at the structure, which DFT may not use (15 atoms): 17 s on 4 vCPUs (AMD EPYC).", "r²SCAN single point, 3 runs (15 atoms): from 25 s (5×5×5 k-mesh, light settings) to 45 s (50 k-points, spin-polarised) on 4 vCPUs (Intel Xeon), summing to 98 s.", "r²SCAN single point, 17 runs: from 8 s (15 atoms, 5×5×5 k-mesh, spin-polarised, light settings) to 94 s (30 atoms, 108 k-points, spin-polarised, light settings) on 16 vCPUs, summing to 6.8 min.", "r²SCAN relaxation (15 atoms, 162 k-points, 8 steps): 26 s on 16 vCPUs (Intel Xeon).", "r²SCAN single point with band energies (15 atoms, 162 k-points, bands at 112 k-points): 22 s on 16 vCPUs (Intel Xeon).", "r²SCAN single point with density of states (15 atoms, 4×4×4 k-mesh, 8×8×8 k-mesh for the density of states): 14 s on 16 vCPUs (Intel Xeon).", "r²SCAN+SOC single point with density of states (15 atoms, 4×4×4 k-mesh, 8×8×8 k-mesh for the density of states): 94 s on 16 vCPUs (Intel Xeon).", "Together these used 2.6 vCPU-hours."]}}